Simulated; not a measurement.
{"formula": "YAg2CuF8", "space_group": "P-1", "property": "magnetic moments under pressure", "method": {"name": "r²SCAN, from cells of slightly less and more volume with the shape and atoms relaxed, at 0 K", "program": "dft", "known_error": "In our tests of r²SCAN on three strongly magnetic metals, the net moment's fall with pressure was within 12% of the measured one in two of them, but three times too small in YFe₂, and in 29 crystals whose d ln m/d ln V was 1 or more, another meta-GGA found no magnetic order in half, and typically differed by a factor of two in the rest."}, "notes": ["The remaining notes are on the crystal's structure and ground state.", "Without a U, r²SCAN can turn an insulating oxide or halide with moments into a metal.", "r²SCAN can give a metal moments that are too large, or that the real one lacks, and can choose the wrong order."], "structure": {"cell": {"a": 3.895, "b": 5.316, "c": 7.86, "alpha": 87.85, "beta": 89.47, "gamma": 87.26}, "sites": [["Ag", "2i", 0.4775, 0.4789, 0.2683], ["Y", "1a", 0, 0, 0], ["Cu", "1b", 0, 0, 0.5], ["F", "2i", 0.02, 0.1332, 0.277], ["F", "2i", 0.0216, 0.3374, 0.8281], ["F", "2i", 0.3764, 0.761, 0.4673], ["F", "2i", 0.4995, 0.7859, 0.9454]], "relaxed_in": "r²SCAN", "starting_structure": "a calculated one from the Alexandria database"}, "values": {"log_moment_slope_with_log_volume": 0.11, "hydrostatic_bulk_modulus_GPa": 75.0}, "ground_state": {"method": "r²SCAN", "program": "dft", "energy_above_hull_meV_per_atom": 68, "magnetic_order": "ferrimagnetic"}, "notes_on_the_results": {"notes": ["With 2% less and more volume (steps of 0.02 in ln V), and the shape and atoms relaxed, in the same magnetic order, the pressure changes by +1.59 and −1.41 GPa, which is a bulk modulus of 75.0 GPa. Each 1% of volume changes a by 0.34%, b by 0.39% and c by 0.29%, and the angles too.", "The integral of the spin density's size, which is 0.16 μB per atom, changes by −0.17% when squeezed and by +0.27% when stretched, so d ln m/d ln V is 0.11.", "The remaining notes are on the crystal's structure and ground state.", "The ground state's Fermi level lies about 0.2 eV below a gap of about 1.1 eV, with 1 hole between them for every 12 atoms."]}, "run_times": {"this_property": ["r²SCAN relaxation in a fixed cell, 11 runs (12 atoms, 560 k-points, spin-polarised): from 51 s (1 step) to 2.1 min (5 steps) on 16 vCPUs (AMD EPYC), summing to 15 min."]}}